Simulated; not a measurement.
{"formula": "Y2Ni3GaGe4", "space_group": "P-4m2", "property": "orbital make-up of the electronic states", "method": {"name": "r²SCAN, with Löwdin's projections of the states", "program": "our DFT code", "known_error": "In our tests on 61 crystals, our DFT code and VASP agreed within 0.05 eV on a centre and 1 point on a share nine times in ten, but another choice of orbitals often changes a share by 10 to 60% of itself, and typically moves a centre by 0.1 eV, or by 0.3 for an early metal's d and 0.7 for a metal's p."}, "notes": ["Our DFT code projects the states on free atoms' orbitals, made orthogonal by Löwdin's method, and our own script averages over energy, so counts and shares are approximate.", "A shell's centre is the mean energy of the middle 80% of its filled states, over all its element's atoms, and its marks are the means around their 10% and 90% points. Its count includes its share of the bonds, so a formally empty shell has one too.", "Energies are from the Fermi level, and states are counted down to −12 eV, or −17 for Y 4d, Ga 4s, Ga 4p, Ge 4s and Ge 4p. A shell may have gaps between its marks, so its centre is a mean and needn't be a level. Weight in a distant band can pull a mark far out, and the centre too.", "Densities of states are of both spins, and are converged to about 5%, except beside narrow peaks and in dips. Those at the Fermi level are averaged over about 0.1 eV, so beside a steep edge they take in its tail.", "The rest of the states lies in shells that aren't named, such as most elements' outer s, or in no orbital, as between the atoms. Most metals' empty p shells aren't projected on, so their neighbours' counts and shares take in part of that weight.", "The d shell of Y is wide enough to take in part of the neighbours' states, so its weight in the filled states and at the Fermi level can be too high."], "values": {"filled_shells": {"Y 4d": {"electrons_per_atom": 2.2, "centre_eV": -3.0, "lower_mark_eV": -8.6, "upper_mark_eV": -0.6}, "Ni 3d": {"electrons_per_atom": 8.9, "centre_eV": -2.25, "lower_mark_eV": -3.8, "upper_mark_eV": -1.1}, "Ga 4s": {"electrons_per_atom": 1.0, "centre_eV": -8.07, "lower_mark_eV": -11.5, "upper_mark_eV": -3.6}, "Ga 4p": {"electrons_per_atom": 2.3, "centre_eV": -4.85, "lower_mark_eV": -10.0, "upper_mark_eV": -1.3}, "Ge 4s": {"electrons_per_atom": 1.3, "centre_eV": -9.41, "lower_mark_eV": -11.8, "upper_mark_eV": -4.4}, "Ge 4p": {"electrons_per_atom": 3.0, "centre_eV": -3.85, "lower_mark_eV": -7.5, "upper_mark_eV": -1.1}}, "states_at_the_fermi_level_per_eV_per_atom": 0.35, "mean_states_per_eV_per_atom_in_ranges_from_the_fermi_level": {"−1.5 to 0 eV": 0.63, "−0.3 to 0 eV": 0.33, "0 to 0.3 eV": 0.36, "0 to 1.5 eV": 0.29}, "shares_at_the_fermi_level_percent": {"Ni 3d": 35, "Ge 4p": 26, "Y 4d": 22, "Ge 4s": 6, "Ga 4p": 3, "Ga 4s": 1, "the rest": 7}, "states_at_the_fermi_level_per_eV_per_atom_of_its_element": {"Y 4d": 0.4, "Ni 3d": 0.42, "Ga 4s": 0.032, "Ga 4p": 0.12, "Ge 4s": 0.051, "Ge 4p": 0.23}}, "structure": {"cell": {"a": 4.016, "c": 10.121}, "sites": [["Y", "2g", 0, 0.5, 0.2597], ["Ni", "1a", 0, 0, 0], ["Ni", "2g", 0, 0.5, 0.624], ["Ga", "1b", 0.5, 0.5, 0], ["Ge", "1c", 0.5, 0.5, 0.5], ["Ge", "1d", 0, 0, 0.5], ["Ge", "2g", 0, 0.5, 0.8523]], "relaxed_in": "r²SCAN", "starting_structure": "a calculated one from the Alexandria database"}, "ground_state": {"method": "r²SCAN", "program": "our DFT code", "energy_above_hull_meV_per_atom": 29, "magnetic_order": "none"}, "notes_on_the_results": {"notes": ["Within 1.5 eV of the Fermi level the density of states, per eV and atom and averaged over about 0.1 eV, is highest (1.26) at the lower end of that range. Within 1.5 eV of the Fermi level it is lowest (0.16) at +1.00 eV."]}, "run_times": {"this_property": ["Our DFT code, r²SCAN single point with density of states (10 atoms, 324 k-points, 1,792-point k-mesh for the density of states): 29 s on 16 vCPUs (AMD EPYC)."]}}